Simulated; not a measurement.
{"formula": "Sr2SiO4", "space_group": "Pnma", "property": "infrared spectrum", "method": {"name": "r²SCAN, from the harmonic vibrations at Γ and the Born charges", "program": "dft", "known_error": "In our tests of r²SCAN on 200 measured infrared and Raman lines of 41 crystals, half of the frequencies were within 1.6% and nine in ten within 7%, soft ones worst, but no intensity was compared with a measurement."}, "notes": ["By symmetry, the optical modes are 13Ag + 8B1g + 13B2g + 8B3g, seen in Raman spectra alone; 12B1u + 7B2u + 12B3u, seen in infrared spectra alone; and 8Au, seen in neither.", "The lines are at their harmonic, transverse frequencies, and a negative one is imaginary. Stability away from Γ wasn't calculated. Only some are described one by one, mostly the strongest. Intensities are areas, averaged over directions and for a mole of the formula as it's written. A relative one has the largest as 100, and is null where symmetry forbids the line. Brackets give the direction of the field that is absorbed. Only the main shares of the kinetic energy are given. A line with no motion named may still stretch bonds.", "The remaining notes are on the crystal's structure and ground state.", "A real form can lie above another if it is made at high pressure or temperature. DFT can also misrank two forms, as r²SCAN puts rutile above anatase, and hcp Co above bcc.", "The gap in r²SCAN is typically 20 to 30% too narrow, by our tests."], "caution": "Some of these results are doubtful; see the notes after them.", "structure": {"cell": {"a": 7.076, "b": 5.601, "c": 9.82}, "sites": [["Sr", "4c", 0.0038, 0.25, 0.1965], ["Sr", "4c", 0.3449, 0.25, 0.9253], ["Si", "4c", 0.2788, 0.25, 0.5795], ["O", "4c", 0.0072, 0.25, 0.9259], ["O", "4c", 0.1844, 0.25, 0.426], ["O", "8d", 0.1982, 0.012, 0.6549]], "relaxed_in": "r²SCAN", "starting_structure": "a calculated one from the Materials Project"}, "values": {"infrared_active_lines": 31, "strongest_line_cm-1": null, "as_calculated_for_the_unstable_structure": {"strongest_line_cm-1": 920, "its_intensity_km_per_mol": 784, "total_intensity_km_per_mol": 4215, "highest_polar_longitudinal_frequency_cm-1": 1033, "lines": [{"frequency_cm-1": -55, "symmetry": "B3g", "relative_intensity": null, "raman_active": true, "kinetic_energy": "O 97%", "motion": "turns SiO₄ groups"}, {"frequency_cm-1": -39, "symmetry": "Au", "relative_intensity": null, "raman_active": false, "kinetic_energy": "O 48%, Sr 47%"}, {"frequency_cm-1": 106, "symmetry": "B2u (∥ b)", "relative_intensity": 24, "raman_active": false, "kinetic_energy": "Sr 71%, O 23%"}, {"frequency_cm-1": 193, "symmetry": "B1u (∥ c)", "relative_intensity": 32, "raman_active": false, "kinetic_energy": "Sr 57%, O 35%"}, {"frequency_cm-1": 232, "symmetry": "B3u (∥ a)", "relative_intensity": 33, "raman_active": false, "kinetic_energy": "O 64%, Sr 23%"}, {"frequency_cm-1": 895, "symmetry": "B1u (∥ c)", "relative_intensity": 66, "raman_active": false, "kinetic_energy": "O 68%, Si 32%", "motion": "stretches Si–O antisymmetrically"}, {"frequency_cm-1": 920, "symmetry": "B2u (∥ b)", "relative_intensity": 100, "raman_active": false, "kinetic_energy": "O 56%, Si 44%", "motion": "stretches Si–O antisymmetrically"}, {"frequency_cm-1": 945, "symmetry": "B3u (∥ a)", "relative_intensity": 71, "raman_active": false, "kinetic_energy": "O 60%, Si 40%", "motion": "stretches Si–O antisymmetrically"}, {"frequency_cm-1": 966, "symmetry": "B3u (∥ a)", "relative_intensity": 38, "raman_active": false, "kinetic_energy": "O 59%, Si 41%", "motion": "stretches Si–O antisymmetrically"}, {"frequency_cm-1": 978, "symmetry": "B2g", "relative_intensity": null, "raman_active": true, "kinetic_energy": "O 55%, Si 45%", "motion": "stretches Si–O antisymmetrically"}], "all_absorbing_lines_cm-1": [60, 70, 92, 106, 120, 130, 150, 155, 175, 193, 198, 200, 211, 232, 243, 260, 347, 373, 405, 489, 493, 507, 519, 524, 847, 849, 895, 920, 945, 966, 970], "their_relative_intensities": [5, 7, 1, 24, 16, 17, 0, 0, 1, 32, 24, 15, 0, 33, 6, 11, 0, 0, 0, 15, 15, 8, 11, 0, 18, 2, 66, 100, 71, 38, 3]}}, "ground_state": {"method": "r²SCAN", "program": "dft", "energy_above_hull_meV_per_atom": 6, "magnetic_order": "none"}, "notes_on_the_results": {"notes": ["No line or strength counts as a value, since the structure is unstable.", "The Born charges, as means over directions and each element's atoms, are 2.52 for Sr, 2.82 for Si and −1.97 for O.", "An imaginary frequency means that in r²SCAN the crystal would distort along that vibration. Moving the atoms along the vibration at 55i cm⁻¹ would lower the space group to P2_1/c.", "The remaining notes are on the crystal's structure and ground state.", "The crystal lies 6 meV per atom above another structure of this formula, one from the Materials Project in space group P2_1/c."]}, "run_times": {"this_property": ["r²SCAN DFPT Γ-point phonons, permittivity and Born charges with their ground state (28 atoms, 24 k-points): 11 min on 16 vCPUs (AMD EPYC)."]}}